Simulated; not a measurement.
{"formula": "ScAlO3", "space_group": "Pnma", "property": "Seebeck coefficient against doping and temperature", "of": {"carriers": "holes"}, "method": {"name": "Boltzmann equation at a constant relaxation time, on HSE06's bands with spin–orbit coupling, as our own script fitted them to its levels and r²SCAN's", "program": "The DFT code and BoltzTraP2 26.3.1", "known_error": "In our only tests with gaps over 1 eV in r²SCAN, on three oxides and TiCoSb, whose gaps reach 2.2 eV, it fell short of all 14 measured coefficients, typically by a third."}, "notes": ["BoltzTraP2 interpolated the bands from 111 k-points that symmetry leaves distinct, and misses further points near the edges by about 2 meV.", "Each mass is that of one parabolic band with as many holes and the same conductivity or Seebeck coefficient.", "The values without an axis are for grains of all orientations side by side.", "While one sign of carrier conducts, the coefficient depends on how the relaxation time changes with energy, and not on its length. The second set of values has scattering in proportion to the density of states, which in doped crystals missed measurements by more, nearly always falling short, and sometimes had the wrong sign.", "Doping only moves the Fermi level in the static crystal's bands, which is crude at 10²¹ per cm³. Phonon drag and polarons are left out, and whether the crystal can be so doped or so heated isn't calculated.", "The remaining notes are on the crystal's structure and ground state.", "The gap in r²SCAN is typically 20 to 30% too narrow, by our tests."], "caution": "Some of these results are doubtful; see the notes after them.", "values": {"net_doping_per_cm3": [1e+18, 1e+19, 1e+20, 1e+21], "seebeck_coefficient_microvolt_per_K": {"300 K": [574, 377, 190, 66], "600 K": [680, 482, 289, 132], "900 K": [751, 553, 358, 182]}, "seebeck_coefficient_with_scattering_by_density_of_states_microvolt_per_K": {"300 K": [515, 318, 136, 17], "600 K": [608, 410, 216, 54], "900 K": [668, 470, 274, 95]}, "seebeck_coefficient_by_axis_microvolt_per_K": {"a": {"300 K": [598, 401, 214, 93], "600 K": [722, 524, 331, 169], "900 K": [793, 595, 398, 215]}, "b": {"300 K": [566, 369, 180, 50], "600 K": [659, 461, 267, 106], "900 K": [722, 524, 328, 150]}, "c": {"300 K": [598, 401, 215, 85], "600 K": [718, 520, 326, 164], "900 K": [793, 595, 398, 218]}}, "conductivity_over_relaxation_time_1e18_per_ohm_m_s": {"300 K": [0.019, 0.19, 1.8, 13], "600 K": [0.015, 0.15, 1.4, 12], "900 K": [0.012, 0.12, 1.2, 10]}, "conductivity_over_relaxation_time_by_axis_1e18_per_ohm_m_s": {"a": {"300 K": [0.0084, 0.084, 0.84, 8.4], "600 K": [0.0085, 0.085, 0.85, 8.7], "900 K": [0.0082, 0.082, 0.82, 8.0]}, "b": {"300 K": [0.042, 0.42, 3.9, 23], "600 K": [0.03, 0.3, 2.8, 20], "900 K": [0.021, 0.21, 2.0, 16]}, "c": {"300 K": [0.0067, 0.067, 0.67, 6.9], "600 K": [0.0068, 0.068, 0.68, 6.7], "900 K": [0.0064, 0.064, 0.64, 6.2]}}, "fermi_level_below_the_valence_band_top_eV": {"300 K": [-0.11, -0.05, 0.02, 0.15], "600 K": [-0.28, -0.16, -0.04, 0.12], "900 K": [-0.49, -0.31, -0.13, 0.08]}, "conductivity_mass_in_electron_masses": {"300 K": [1.5, 1.5, 1.6, 2.2], "600 K": [1.9, 1.9, 1.9, 2.4], "900 K": [2.4, 2.4, 2.4, 2.8]}, "seebeck_mass_in_electron_masses": {"300 K": [1.9, 1.9, 1.9, 2.3], "600 K": [2.1, 2.1, 2.2, 2.6], "900 K": [2.5, 2.5, 2.5, 2.7]}, "highest_power_factor_over_relaxation_time_1e10_W_per_m_K2_s": {"300 K": 6.8, "600 K": 21, "900 K": 33}, "doping_at_that_power_factor_per_cm3": {"300 K": 2e+20, "600 K": 1e+21, "900 K": 1e+21}, "seebeck_coefficient_at_that_power_factor_microvolt_per_K": {"300 K": 146, "600 K": 132, "900 K": 182}, "gap_of_these_bands_eV": 6.57}, "structure": {"cell": {"a": 5.223, "b": 7.211, "c": 4.928}, "sites": [["Sc", "4c", 0.0695, 0.25, 0.4783], ["Al", "4a", 0, 0, 0], ["O", "4c", 0.4555, 0.25, 0.6208], ["O", "8d", 0.1948, 0.5617, 0.6916]], "relaxed_in": "r²SCAN", "starting_structure": "a measured one from the Crystallography Open Database"}, "ground_state": {"method": "r²SCAN", "program": "dft", "energy_above_hull_meV_per_atom": 14, "magnetic_order": "none"}, "notes_on_the_results": {"notes": ["The bands are r²SCAN's, corrected by a fit to HSE06's own levels at 40 k-points. Near the edges the fit misses a point that is left out of it by about 5 meV, on average.", "The bands have a gap of 6.57 eV, against a gap of 5.19 eV in r²SCAN with spin–orbit coupling.", "Within 0.3 eV of their top, the valence bands have maxima at Γ (one valley), at Γ (one valley, 0.19 eV lower) and at Γ (one valley, 0.28 eV lower).", "The highest power factor is sought among the dopings of 10¹⁷ to 10²¹ per cm³ that give the coefficient the carriers' own sign, and leave the Fermi level within 0.5 eV of the gap. At 600 and 900 K it is still rising at one of those limits."]}, "run_times": {"this_property": ["r²SCAN+SOC single point with band energies, 4 runs (20 atoms, 72 k-points): from 18 s (bands at 4 k-points) to 68 s (bands at 97 k-points) on 16 vCPUs (AMD EPYC), summing to 2.5 min.", "Gaussian-process model of a hybrid's correction to the bands, 3 runs: 1 to 2 s each on 4 vCPUs (AMD EPYC), summing to 5 s.", "HSE06+SOC single point with band energies, 2 runs (20 atoms, 24 k-points, light settings): 5.4 min (bands at 12 k-points) and 9.0 min (bands at 18 k-points) on 16 vCPUs (AMD EPYC).", "BoltzTraP2, band interpolation and Boltzmann transport (20 atoms, 20 bands, 111 irreducible k-points): 8 s on 4 vCPUs (AMD EPYC).", "BoltzTraP2, band interpolation and search for valleys (20 atoms, 20 bands, 111 irreducible k-points): 4 s on 4 vCPUs (AMD EPYC).", "Together these used 4.5 vCPU-hours."]}}